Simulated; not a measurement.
{"formula": "CeRu2Si2", "space_group": "I4/mmm", "property": "relaxed structure and ground state", "method": {"name": "AM05", "program": "VASP 6.6.1", "in_general": "The crystal is relaxed with density functional theory in VASP, a plane-wave PAW code, using AM05, a GGA functional, with spin. DFT starts from a learned potential's guess (PET-MAD or PET-OMat) where that lies near the starting structure, and from the starting structure too where the guess goes far. A few collinear magnetic orders are tried wherever a moment survives, and the relaxation keeps the starting symmetry unless such an order lowers it. All this is at 0 K, for perfectly ordered crystals, without zero-point energy, spin–orbit coupling, a Hubbard U or long-range dispersion forces. VASP gives the energies, forces and stresses, and our own optimiser moves the atoms and the cell, with the stress corrected for the finite cutoff."}, "notes": ["Ce's 4f electrons are in the valence. Functionals often place such levels poorly, and we haven't tested AM05 on them."], "values": {"volume_Å3_per_atom": 16.5, "density_g_per_cm3": 8.02, "formation_energy_eV_per_atom": -0.88, "band_gap_eV": 0.0, "magnetic_order": "none"}, "structure": {"cell": {"a": 4.148, "c": 9.588}, "sites": [["Ce", "2a", 0, 0, 0], ["Ru", "4d", 0, 0.5, 0.25], ["Si", "4e", 0, 0, 0.3689]], "relaxed_in": "AM05", "starting_structure": "a measured one from the Crystallography Open Database", "before_relaxation": {"space_group": "I4/mmm", "cell": {"a": 4.185, "c": 9.794}, "sites": [["Ce", "2a", 0, 0, 0], ["Ru", "4d", 0, 0.5, 0.25], ["Si", "4e", 0, 0, 0.3684]]}}, "measured": ["Measured at an unlisted temperature: a = 4.185 Å and c = 9.794 Å (Lejay et al., Journal of Crystal Growth 130, 238, 1993; COD 1527725). The relaxed volume is 3.8% smaller. In the measured cell, the relaxed fractional coordinates put every atom within 0.01 Å of its measured place."], "notes_on_the_results": {"notes": ["Relaxed CeRu₂Si₂: space group I4/mmm, 5 atoms in the primitive cell, 16.50 Å³ per atom, 8.02 g/cm³", "Neighbours: Ce has 8 Ru at 3.17 Å and 8 Si at 3.19 Å [2 more Si at 3.54 Å]. Ru has 4 Si at 2.37 Å, 4 Ru at 2.93 Å and 4 Ce at 3.17 Å. Si has 4 Ru at 2.37 Å, 1 Si at 2.51 Å and 4 Ce at 3.19 Å [1 more Ce at 3.54 Å].", "Formation energy: −0.880 eV per atom, from fcc Ce (space group Fm-3m), hcp Ru (space group P6_3/mmc) and Si (space group Fd-3m).", "Magnetism: no moments. No lower state came from starting with parallel or opposed spins.", "Band gap (AM05): none, so it is a metal. The density of states at the Fermi level, averaged over about 0.1 eV, is 1.09 per eV per atom."]}, "run_times": {"this_calculation": ["VASP, AM05 single point, 9 runs: from 60 s (5 atoms, 288 k-points, light settings) to 4.3 min (10 atoms, 144 k-points, spin-polarised, light settings) on 16 vCPUs, summing to 20 min.", "The learned potential PET-OMat, finite-difference Hessian to precondition DFT's relaxation (5 atoms): 11 s on 4 vCPUs (AMD EPYC).", "VASP, AM05 relaxation (5 atoms, 245 k-points, 4 steps): 83 s on 16 vCPUs (Intel Xeon).", "VASP, AM05 single point with band energies (5 atoms, 512 k-points, bands at 153 k-points): 95 s on 16 vCPUs (AMD EPYC).", "Together these used 6.1 vCPU-hours."]}}